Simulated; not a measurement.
{"formula": "Rb2LaNpS4", "space_group": "P2/m", "property": "magnetic ground state among collinear orders", "method": {"name": "r²SCAN+rVV10", "program": "dft", "known_error": "On compounds of Ce, Yb and the actinides in our tests, it told rightly whether a magnet has a net moment or is an antiferromagnet in 29 of 41, and gave moments to 30 of 43 that have no magnetic order."}, "notes": ["The moments are spins alone, and a site's is that within a sphere whose radius is about 0.4 of its atom's shortest bond.", "The values with spin–orbit coupling rest on a further run, with no atom moved and the spins started along c. All the others leave it out. A small change in an actinide's spin doesn't show that the coupling matters little.", "A partly filled 5f shell has several states in r²SCAN, and a calculation can end in one that is up to 0.1 eV per atom above the lowest, with another gap and another ranking of the magnetic orders.", "The moments on neptunium are the spins alone, without the orbital moment, which opposes the spin and is usually as large or larger. The real moments on neptunium, and their order, may be quite different, or they may vanish.", "r²SCAN puts the filled 5f levels of neptunium too high and the empty ones too low, so the real gap may be much wider than r²SCAN's.", "With spin–orbit coupling a gap in r²SCAN+rVV10 is usually too narrow, so it needn't be nearer the real one than the gap without."], "caution": "Some of these results are doubtful; see the notes after them.", "structure": {"cell": {"a": 7.335, "b": 4.231, "c": 7.995, "beta": 107.72}, "sites": [["Rb", "1a", 0, 0, 0], ["Rb", "1e", 0.5, 0.5, 0], ["La", "1f", 0, 0.5, 0.5], ["Np", "1g", 0.5, 0, 0.5], ["S", "2m", 0.2392, 0, 0.7006], ["S", "2n", 0.2724, 0.5, 0.3015]], "relaxed_in": "r²SCAN+rVV10", "starting_structure": "a calculated one from the Alexandria database"}, "values": {"magnetic_order": "antiferromagnetic", "kind_of_order_is_decided_in_this_method": false, "net_moment_μB_per_formula_unit": 0.0, "site_moments_μB": {"Np": [3.68, -3.68]}, "with_spin_orbit": {"sizes_of_spin_moments_μB": {"Np": 3.53}}, "without_it_on_the_same_k_points": {"sizes_of_spin_moments_μB": {"Np": 3.68}}, "list_of_orders": [{"order": "the ground state's order (spins opposed in none of the Np–Np pairs at 4.23 Å, all at 7.33 Å and all at 7.99 Å)", "energy_meV_per_magnetic_atom": -1.7}, {"order": "spins opposed in none of the Np–Np pairs at 4.23 Å, all at 7.33 Å and none at 7.99 Å", "energy_meV_per_magnetic_atom": -1.5}, {"order": "spins opposed in none of the Np–Np pairs at 4.23 Å, none at 7.33 Å and all at 7.99 Å", "energy_meV_per_magnetic_atom": -1.2}, {"order": "parallel spins", "energy_meV_per_magnetic_atom": 0}, {"order": "spins opposed in all of the Np–Np pairs at 4.23 Å, all at 7.33 Å and all at 7.99 Å", "energy_meV_per_magnetic_atom": 3.1}]}, "ground_state": {"method": "r²SCAN+rVV10", "program": "dft", "energy_above_hull_meV_per_atom": 1}, "notes_on_the_results": {"notes": ["By their coarse meshes of k-points, the list's energies can be several meV off.", "The magnetic order is undecided, since the lowest states are too close to rank with confidence. One of them has a net moment of 4.0 μB per formula unit, and the values are for another. Spins are parallel out to 4.23 Å, and opposed in all of the Np–Np pairs at 7.33 Å and in all at 7.99 Å. The spins form alternating (1 0 −1) layers, 6.2 Å apart.", "This is the lowest state found from nine collinear starts. The list's distances and energies, per Np, are from rougher runs with fewer k-points, on the structure relaxed from parallel spins. With the full k-points, and relaxed only where that promised a gain, this state lies 0.5 meV per Np below parallel spins. Relaxing this order promised next to no gain, so its structure is the one to which the parallel start relaxed. The gap depends on the order: in r²SCAN+rVV10 and on the same k-points, another state, with a net moment of 4.0 μB per formula unit, has a gap that is 0.11 eV narrower. The list leaves out further states, from +4.0 up.", "A run with spin–orbit coupling can settle in several states, so it was started both afresh and from the saved density of a run without the coupling. The start from the density gives the values with the coupling, since it ended 166 meV per Np atom below the fresh start, which had a gap of 0.37 eV. These starts can't rule out a still lower state. Each run that read the density was on the DFT code, and its time includes a repeat of the run that saved it."]}}